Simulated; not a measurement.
{"formula": "Ba5Au2Zn", "space_group": "I4/mcm", "property": "electric field gradients and quadrupole couplings", "method": {"name": "r²SCAN", "program": "dft", "known_error": "These runs use the DFT code's usual PAW data, as the ground state did."}, "notes": ["The gradients are for atoms at rest. Vzz is the tensor's principal value of largest size. A coupling is the size of eQVzz/h, for the isotope's tabulated quadrupole moment Q (Stone, IAEA, INDC(NDS)-0833, 2021). A site's number counts its element's sites in the structure's order.", "Spin–orbit coupling is left out, which can move the gradients at and beside Au. In our tests it moved some heavy elements' by next to nothing, and Bi's in Bi₂Se₃ by over half.", "The gradients are those of the magnetic state, whose order, uneven filling of the orbitals or slight distortion can give a site a gradient or an asymmetry that the structure's symmetry forbids. Where it makes a site's atoms differ, the largest is given. An NQR line leaves out the hyperfine field of that order, which would split it.", "The remaining notes are on the crystal's structure and ground state.", "r²SCAN can give a metal moments that are too large, or that the real one lacks, and can choose the wrong order."], "caution": "Some of these results are doubtful; see the notes after them.", "values": {"sites": {"Ba1": {"Vzz_1e21_V_per_m2": 3.1, "asymmetry": 0.0, "isotope": "137Ba", "quadrupole_coupling_size_MHz": 17.7, "highest_NQR_line_MHz": 8.84}, "Ba2": {"Vzz_1e21_V_per_m2": 0.99, "asymmetry": 0.57, "isotope": "137Ba", "quadrupole_coupling_size_MHz": 5.67, "highest_NQR_line_MHz": 2.98}, "Au": {"Vzz_1e21_V_per_m2": -10.2, "asymmetry": 0.99, "isotope": "197Au", "quadrupole_coupling_size_MHz": 135, "highest_NQR_line_MHz": 77.7}, "Zn": {"Vzz_1e21_V_per_m2": -1.77, "asymmetry": 0.0, "isotope": "67Zn", "quadrupole_coupling_size_MHz": 5.22, "highest_NQR_line_MHz": 1.56}}}, "structure": {"cell": {"a": 8.862, "c": 16.21}, "sites": [["Ba", "4c", 0, 0, 0], ["Ba", "16l", 0.1688, 0.6688, 0.1389], ["Au", "8h", 0.3757, 0.8757, 0], ["Zn", "4a", 0, 0, 0.25]], "relaxed_in": "r²SCAN", "starting_structure": "a calculated one from the Alexandria database"}, "ground_state": {"method": "r²SCAN", "program": "dft", "energy_above_hull_meV_per_atom": 27, "magnetic_order": "ferromagnetic"}, "notes_on_the_results": {"notes": ["By Löwdin's projections in the DFT code, Au's d orbitals hold 9.70 electrons, and dxy + dx²−y² − (dxz + dyz)/2 − dz² is 0.00, with z along the axis of Vzz. These counts move charge from anions to cations, so they compare only between sites with like neighbours, and to about 0.03 electron. A positive imbalance makes Vzz more positive, but uneven p orbitals, which aren't counted, often outweigh it.", "The gradient at Au is less sure than the known error says. Those of linear gold(I) were 11 to 38% too small, and those of square-planar gold(III) up to 1.9 mm/s off, most of all where the measured one is near zero.", "At Ba1, Ba2 and Zn, a coarser mesh of k-points may change the gradient by up to a quarter, or by 0.04 × 10²¹ V/m² where it is small.", "Where the asymmetry is near 1, Vzz's sign and axis say little."]}, "run_times": {"this_property": ["r²SCAN single point with electric field gradients (16 atoms, 288 k-points, spin-polarised): 88 s on 16 vCPUs (Intel Xeon).", "r²SCAN single point with electric field gradients on a coarser k-mesh as a check (16 atoms, 147 k-points, spin-polarised): 7.2 min on 4 vCPUs (Intel Xeon).", "r²SCAN single point, 2 runs (16 atoms, 128 k-points, spin-polarised): 45 to 72 s each on 16 vCPUs (AMD EPYC).", "Together these used 83 vCPU-minutes."]}}